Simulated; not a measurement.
{"title": "Selective deposition: CoCp₂ [bis(cyclopentadienyl)cobalt] on a layer of the inhibitor AcOH [acetic acid] on bare Cu(111)", "layer": {"each_molecule_binds_by": "AcOH → C₂H₃O₂* + ½ H₂", "molecules_in_the_full_cell": 10, "molecules_per_nm2": 6.7, "note": "The layer is taken as given here, whether or not it would form and last at a process's temperature."}, "notation": "A star marks what is bound to the surface, and an inhibitor's group is written as its formula in square brackets.", "series": [{"series": "Selective deposition: CoCp₂ [bis(cyclopentadienyl)cobalt] on a layer of AcOH [acetic acid] on each surface", "what_changes": "the surface"}, {"series": "Selective deposition: each precursor on a layer of AcOH [acetic acid] on bare Cu(111)", "what_changes": "the precursor"}, {"series": "Selective deposition: CoCp₂ [bis(cyclopentadienyl)cobalt] on a layer of each inhibitor on bare Cu(111)", "what_changes": "the inhibitor"}], "method": {"slab": "The slab was cut from the bulk crystal, with 4 atomic layers. The lowest 2 are held at the bulk's places. Its pattern was then repeated in a wider cell. Learned potentials proposed the layer's packing. For this record DFT relaxed all but the 54 held atoms of the slab's 178 (Cu₁₀₈C₂₀H₃₀O₂₀), in a periodic cell of 13.08 by 13.08 Å at 120° (1.48 nm²) that is 30 Å high. Those atoms and that height are the full layer's.", "dft": "Plane-wave PAW DFT, with a cutoff of 540 eV (around which the plane waves fade out), a 2×2 mesh of k-points shifted from Γ by 0.5 and 0.5 of a step, Gaussian smearing of 0.2 eV and a dipole correction. Each gas is one molecule in a box, at the same cutoff. Structures were converged on r²SCAN+rVV10's own forces, to 0.05 eV/Å, or at worst 0.1, unless a doubt says otherwise, by our optimiser, in which a learned potential only chooses the next point. Each energy is then a single point with a search for lower electronic states, magnetic ones included. The values in optB88-vdW and rev-vdW-DF2 are such single points on r²SCAN+rVV10's structures, and not those methods' own minima or saddles.", "search": "The structures were proposed by the potential PET-MAD (PET-MAD-S 1.6, learned from r²SCAN without spin), with D3(BJ) added. For binding, the whole precursor was dropped on the layer from up to 28 starts, and the lowest were briefly annealed with the layer. A reaction's own start counts as bound too, unless the potential's way in to it has a hump that would hinder it. A lower start behind such a hump is noted, or listed as a reaction if it binds by over 1.8 eV. Each search's energies count from the lowest, in DFT, of a few forms of the layer alone, among them any lower one that it had itself made. These reactions were searched, unless a note says otherwise: the sort that is fastest on the clean face and up to two others, at the roomiest places that the layer leaves, and the likeliest of a few sorts of attack on the inhibitor. For each, the precursor was lowered into the layer from up to 28 starts, held with its bonds half made, and annealed. The lowest structures were climbed to saddles, or scanned along those bonds. Where the top was low, the precursor was also drawn back out by stages, to look for a higher point on its way in. DFT then converged the best path's top and its products, but didn't follow the path between them. A saddle has a negative curvature in DFT along the reacting bonds, and may have soft unstable motions besides. Where none was reached, the top is a structure that springs held, without the springs' energy, which can lie above or below the true saddle. Where the way in has a top too, the values are for the one whose free energy at 500 K is estimated to be higher, and each rate takes whichever is higher by its own method and temperature. One search or more was repeated with springs that keep the face's reacting atoms or the attacked inhibitor in place, as its first path had strayed. That can also bar a real path, such as one that pulls an atom out of the face. A second learned potential also annealed some of the best structures, and its structure is used where DFT found that clearly lower. A lower pose or path, or another reaction altogether, may exist.", "states": "All of these are r²SCAN+rVV10's, unless a key names another method. An atom's number is its place in the cell, and a bonded neighbour is any atom within about 1.3 times the sum of the covalent radii, which at a saddle can be a mere contact. Energies count from the surface before the step, with any arriving gas far away. The dipole is the whole cell's, and is positive where its positive end is on top. The room above a site is the mean distance to the inhibitors' nearest heavy atom from points 1.5, 3 and 4.5 Å above it, each counted up to 6 Å. Positions are those of the precursor and the atoms that hold it, with the vacuum along +z.", "rates": "Rates are by transition-state theory, from each named method's energies on r²SCAN+rVV10's structures, with a value for each temperature. The spread is the range of the methods' logarithms. rev-vdW-DF2 and optB88-vdW are close kin, so their agreement shows little. Gases are ideal, with their translation, rigid rotation, symmetry number and spin. Estimated vibrations come from a rule of ours, which turns a gas's rigid motions into soft vibrations and is fitted to calculated ones, so their prefactors are only typical ones. On 919 calculated states, most of them outside that fit, it misses the free energy's thermal part by 12% on average (about 13-fold in a rate at 280 °C), and by far more with bulky ligands, so it's shifted to match a like calculated state where there is one. For a bulky precursor that is bonded or reacting on an insulator's layer, that shift instead comes from fits of ours to how tightly its structure is held, made on about 4,000 calculated states. With each face left out in turn, they miss those states' thermal part by 5% on average (about threefold in a rate at 250 °C). They're less sure in the most crowded states, and at a top that is no saddle. On a conductor's layer the same fits are used, and are less sure, since they were made on insulators. They're corrected there by half of their mean miss on the clean face, for that precursor or else for others. Every site is taken to cover 0.2 nm², to match the calculated one, to ignore its neighbours and to trap each molecule that strikes it while it's empty. Desorption follows from that by detailed balance. “At once” marks a constant over kT/h, about 10¹³ s⁻¹, where this theory fails and no spread is given. A reaction's rate is how fast an unreacted site is converted for good, if that were its only reaction. A product can fall back until its by-product leaves, or until a further step uses it up, which is assumed to take a second. Only the time that a site spends unreacted is counted, so a rate can exceed that step's. An H atom that splits off an arriving molecule on a metal is assumed not to return. The rate includes the wait for a molecule, so it can't exceed the collisions, and methods that all reach that limit may still differ on the barrier. Tunnelling, other conformers and a weakly bound molecule's free gliding are left out, so the spread isn't the whole error. These are single steps on an ideal face, and not rates of growth."}, "known_errors": ["This method's transition states missed our check against measurements: r²SCAN+rVV10 put 18 of 19, mostly of small molecules on silicon and metals, lower against the gas than experiments do, and was off by 0.38 eV on average (76% of their mean size, or 3.7 decades in a rate at 250 °C), and rev-vdW-DF2 by 0.30 eV (59%). A second check judged r²SCAN+rVV10's mean errors by pass marks that we fixed beforehand. Its measurements are mostly of small molecules, and its desorptions mostly of weakly bound ones, near 200 K. The 55 free-energy barriers to desorption from metals were 22% off, mostly too high, which passes, but is no better than guessing one value for all (rev-vdW-DF2 was 30% off, mostly too low, and misses). Without Au and Ag r²SCAN+rVV10's error is 32%, which would miss. The 31 on bare oxides and graphite were 18% off, which passes (rev-vdW-DF2 was 29% off, and misses). The 20 prefactors of desorption were 1.5 decades off, mostly too high, which only just passes, but is no better than guessing one value for all. The 16 free-energy barriers to a first reaction on metals were 26% off, mostly too low, which misses (rev-vdW-DF2 was 26% off, mostly too low, and misses). The 14 free-energy barriers to a layer's decomposition on metals were 51% off, mostly too high, which misses, and is no better than guessing one value for all (rev-vdW-DF2 was 50% off, and misses). The worst was four times too high, in a perfect layer that left its fragments no free site, and 3 more layers gave no value. The 10 chances that a precursor reacts at a collision were 4.2 decades off, too high in 8, which misses, and is no better than guessing one value for all (rev-vdW-DF2 was 4.0 decades off, too high in 8, and misses). About half of those references are our estimates from the dose that saturates a face, whereas the calculation is for its best site. The 12 chances that H₂ or CH₄ reacts at a collision with a metal were 1.6 decades off, too high in 12, which passes (rev-vdW-DF2 was 1.0 decades off, too high in 10, and passes). The 43 full layers' densities were 27% off, which misses. On metals the outcome was right for 42 of 43 molecules that react on heating, and 18 of 27 that leave whole, which misses. Another 5 of its slowest cases hadn't ended. No rate was checked for a precursor of Mo, Ru or Hf, on a native oxide, or for any precursor on a layer.", "The layer is one packing in a small periodic cell, on an ideal slab, and a missing molecule repeats in every cell. A real layer has a range of gaps, and boundaries and dirt, and can spread aside to make room. A co-reactant can also change it, as by hydrolysing a silane's remaining ligands. So these numbers don't say whether a real film grows. No barrier in a layer has been checked against a measurement.", "Forty cases on layers were searched again, from another seed and with twice the effort. In r²SCAN+rVV10, 76 bound states moved by 0.06 eV on average (5% of the binding), and three were lower by 0.2 to 0.9 eV. 126 reactions' tops moved by 0.15 eV (13% of their mean distance from the gas's level): 12 were lower by 0.2 to 1.3 eV, and 14 higher by 0.2 to 1.0. So the fastest rate at 250 °C moved over a hundredfold on 17 of 75 faces. Both searches share their potentials and their rules for sites, and can miss the same path.", "Outside the rates, energies are electronic ones, extrapolated to no smearing, with no zero-point, thermal or entropy terms and no spin–orbit coupling. They hold for this slab and coverage, and the slab's size wasn't varied for this case.", "These are calculated steps on ideal slabs, and no forecast of whether or where a film grows, even where the methods agree. A rule that we built on such steps called 22 of 50 published cases of selective deposition rightly (44%), where always saying “no selectivity” gets 25."], "on_the_full_layer": {"the_layer_alone": {"room_above_the_roomiest_site_Å": 1.8, "work_function_eV": 3.41, "dipole_e_Å": 1.24}, "binding": {"value": {"quantity": "adsorption energy of the whole precursor, which is negative where it binds", "eV": {"r²SCAN+rVV10": -0.44, "optB88-vdW": -0.62, "rev-vdW-DF2": -0.44}, "agreement": "The slab's 3 methods with dispersion agree on the sign, and span 0.18 eV, or 41% of r²SCAN+rVV10's value."}, "held_by": "no bond or hydrogen bond, going by distances", "shortest_distances_Å": {"its C to an inhibitor's H": 2.68}, "height_of_its_Co_above_the_undisturbed_layer's_highest_heavy_atom_Å": 3.6, "bader_charge_of_the_bound_molecule_e": 0.15}, "reactions": [{"sort": "scission of one of its C–H bonds", "equation": "CoCp₂ → C₁₀H₉Co* + H*, by C–H scission", "outcome": "Its products didn't keep their bonds as DFT relaxed them."}, {"sort": "scission of its Co–C₅H₅ bond", "equation": "CoCp₂ → Co(C₅H₅)* + C₅H₅*", "outcome": "Its products didn't keep their bonds as DFT relaxed them."}, {"sort": "an attack at the O that anchors the inhibitor, with a ligand going to the face's Cu", "equation": "[C₂H₃O₂]* + CoCp₂ → C₅H₅* + [C₂H₃O₂]Co(C₅H₅)*", "outcome": "Its products didn't keep their bonds as DFT relaxed them."}], "not_searched": ["The clean face's reaction CoCp₂ → CoC₅H₅* + C₅H₅* wasn't searched here."], "rates": {"celsius": [150, 250, 350], "gas_pressure_Pa": 10, "log10_collisions_with_a_site_per_second": [4.3, 4.2, 4.2], "the_whole_molecule": {"vibrations": "estimated", "entropy_of_adsorption_J_per_mol_K_at_250_C_and_1_bar": -162, "desorption": {"log10_rate_constant_per_second": {"r²SCAN+rVV10": [12.5, "at once", "at once"], "rev-vdW-DF2": [12.5, "at once", "at once"], "optB88-vdW": [10.4, 11.6, 12.3], "spread": [2.1, null, null]}}, "log10_share_of_sites_taken_if_it_did_not_react": {"r²SCAN+rVV10": [-8.3, -9.1, -9.6], "rev-vdW-DF2": [-8.3, -9.1, -9.6], "optB88-vdW": [-6.1, -7.3, -8.2], "spread": [2.2, 1.8, 1.4]}}}, "notes_on_the_results": {"doubts": ["No reaction with lasting products was found, which doesn't show that there is none."]}}, "on_the_layer_with_one_molecule_missing": {"the_layer_alone": {"room_above_the_roomiest_site_Å": 2.8, "work_function_eV": 3.36, "dipole_e_Å": 1.28}, "binding": {"value": {"quantity": "adsorption energy of the whole precursor, which is negative where it binds", "eV": {"r²SCAN+rVV10": -0.81, "optB88-vdW": -0.96, "rev-vdW-DF2": -0.7}, "agreement": "The slab's 3 methods with dispersion agree on the sign, and span 0.26 eV, or 32% of r²SCAN+rVV10's value."}, "held_by": "no bond or hydrogen bond, going by distances", "shortest_distances_Å": {"its H to an inhibitor's O": 2.2}, "height_of_its_Co_above_the_undisturbed_layer's_highest_heavy_atom_Å": 1.7, "bader_charge_of_the_bound_molecule_e": 0.39}, "reactions": [{"sort": "scission of one of its C–H bonds", "equation": "CoCp₂ → C₁₀H₉Co* + H*, by C–H scission", "outcome": "DFT converged a saddle, which in the learned potential leads from the whole precursor to the products.", "doubts": ["Some of these results are doubtful; see the notes after them."], "values": [{"quantity": "energy of the saddle, from the layer and the gas apart", "eV": {"r²SCAN+rVV10": 1.12, "optB88-vdW": 1.24, "rev-vdW-DF2": 1.4}, "agreement": "The slab's 3 methods with dispersion agree on the sign, and span 0.28 eV, or 25% of r²SCAN+rVV10's value."}, {"quantity": "barrier, from the bound precursor to the saddle", "eV": {"r²SCAN+rVV10": 1.93, "optB88-vdW": 2.2, "rev-vdW-DF2": 2.1}, "agreement": "The slab's 3 methods with dispersion span 0.27 eV, or 14% of r²SCAN+rVV10's value."}, {"quantity": "that top less the same reaction's on the clean face, each from its own reactants apart, in its own cell and at its own best site, which needn't be the same one", "eV": {"r²SCAN+rVV10": 1.25, "optB88-vdW": 1.23, "rev-vdW-DF2": 1.4}, "agreement": "The slab's 3 methods with dispersion agree on the sign, and span 0.17 eV, or 14% of r²SCAN+rVV10's value."}, {"quantity": "reaction energy with all the products on the surface, from the layer and the gas apart", "eV": {"r²SCAN+rVV10": 0.51, "optB88-vdW": 0.68, "rev-vdW-DF2": 0.87}, "agreement": "The slab's 3 methods with dispersion agree on the sign, and span 0.36 eV, or 71% of r²SCAN+rVV10's value."}], "states": [{"state": "the reaction's top", "energy_eV": 1.12, "lengths_Å": {"C174–H179": 1.76, "H179–Cu83": 1.53, "C174–Cu103": 2.68}, "height_of_its_Co_above_the_undisturbed_layer's_highest_heavy_atom_Å": 0.1, "bonded_neighbours_Å": {"Cu83": "H179 1.53, C174 2.00, 9 Cu at 2.43 to 2.65", "Cu103": "9 Cu at 2.43 to 2.54", "C174": "C173 1.44, C175 1.45, Cu83 2.00, Co172 2.24", "H179": "Cu83 1.53"}, "bader_charges_e": {"Cu83": 0.15, "Cu103": 0.07, "C174": -0.23, "H179": -0.02}, "work_function_eV": 2.83, "dipole_e_Å": 1.72}, {"state": "the products on the surface", "energy_eV": 0.51, "lengths_Å": {"C174–H179": 2.79, "H179–Cu83": 1.62, "C174–Cu103": 2.56}, "height_of_its_Co_above_the_undisturbed_layer's_highest_heavy_atom_Å": 0.2, "bonded_neighbours_Å": {"Cu83": "H179 1.62, C174 2.00, 9 Cu at 2.41 to 2.79", "Cu103": "9 Cu at 2.41 to 2.54", "C174": "C173 1.44, C175 1.44, Cu83 2.00, Co172 2.19", "H179": "Cu83 1.62, Cu82 1.65, Cu94 1.68"}, "bader_charges_e": {"Cu83": 0.28, "Cu103": 0.09, "C174": -0.27, "H179": -0.26}, "work_function_eV": 2.82, "dipole_e_Å": 1.73}], "positions_Å": {"the reaction's top": "Cu83 -1.48 2.43 12.34; Cu103 -1.48 0.02 12.11; Co172 -1.35 2.11 16.39; C173 -0.05 1.58 14.89; C174 -1.30 1.69 14.19; C175 -2.22 0.90 14.98; C176 -1.50 0.18 15.97; C177 -0.14 0.59 15.91; H178 0.82 2.17 14.65; H179 -1.51 3.33 13.58; H180 -3.27 0.76 14.78; H181 -1.92 -0.52 16.67; H182 0.66 0.24 16.54; C183 -0.99 4.02 16.92; C184 -2.39 3.80 16.82; C185 -2.72 2.76 17.74; C186 -1.54 2.35 18.42; C187 -0.46 3.13 17.90; H188 -0.42 4.65 16.26; H189 -3.03 4.25 16.08; H190 -3.70 2.32 17.89; H191 -1.46 1.56 19.14; H192 0.57 3.03 18.19"}, "notes_on_the_results": {"doubts": ["The search moved inhibitors by up to 2.5 Å across the face, and the energies include that. No barrier to those moves was calculated, so the layer may block more than this shows."]}}, {"sort": "scission of its Co–C₅H₅ bond", "equation": "CoCp₂ → Co(C₅H₅)* + C₅H₅*", "outcome": "Its products didn't keep their bonds as DFT relaxed them."}, {"sort": "an attack at the O that anchors the inhibitor, with a ligand going to the face's Cu", "equation": "[C₂H₃O₂]* + CoCp₂ → C₅H₅* + [C₂H₃O₂]Co(C₅H₅)*", "outcome": "Its products didn't keep their bonds as DFT relaxed them."}], "not_searched": ["The clean face's reaction CoCp₂ → CoC₅H₅* + C₅H₅* wasn't searched here."], "rates": {"celsius": [150, 250, 350], "gas_pressure_Pa": 10, "log10_collisions_with_a_site_per_second": [4.3, 4.2, 4.2], "the_whole_molecule": {"vibrations": "estimated", "entropy_of_adsorption_J_per_mol_K_at_250_C_and_1_bar": -162, "desorption": {"log10_prefactor_per_second_at_250_C": 16.5, "arrhenius_activation_energy_eV_at_250_C": {"r²SCAN+rVV10": 0.69, "rev-vdW-DF2": 0.59, "optB88-vdW": 0.85}, "log10_rate_constant_per_second": {"r²SCAN+rVV10": [8.2, 9.8, 10.8], "rev-vdW-DF2": [9.4, 10.8, 11.7], "optB88-vdW": [6.3, 8.3, 9.6], "spread": [3.1, 2.5, 2.1]}}, "log10_share_of_sites_taken_if_it_did_not_react": {"r²SCAN+rVV10": [-3.9, -5.6, -6.7], "rev-vdW-DF2": [-5.1, -6.6, -7.5], "optB88-vdW": [-2.0, -4.1, -5.4], "spread": [3.1, 2.5, 2.1]}}, "reactions": [{"equation": "CoCp₂ → C₁₀H₉Co* + H*, by C–H scission", "note": "By r²SCAN+rVV10 at 150 °C its H could return within a second, so its rate holds only if that H is carried off.", "vibrations": "estimated", "over_its_transition_state_from_the_bound_molecule": {"log10_prefactor_per_second_at_250_C": 9.4, "arrhenius_activation_energy_eV_at_250_C": {"r²SCAN+rVV10": 1.79, "rev-vdW-DF2": 1.97, "optB88-vdW": 2.07}, "log10_rate_constant_per_second": {"r²SCAN+rVV10": [-11.9, -7.9, -5.1], "rev-vdW-DF2": [-14.0, -9.6, -6.5], "optB88-vdW": [-15.2, -10.5, -7.3], "spread": [3.3, 2.6, 2.2]}}, "log10_reverse_rate_constant_per_second": {"r²SCAN+rVV10": [5.8, 7.1, 8.0], "rev-vdW-DF2": [6.9, 8.0, 8.8], "optB88-vdW": [6.4, 7.6, 8.5], "spread": [1.1, 0.9, 0.8]}, "log10_chance_that_a_colliding_molecule_reacts_before_it_leaves": {"r²SCAN+rVV10": [-20.1, -17.7, -15.9], "rev-vdW-DF2": [-23.4, -20.3, -18.2], "optB88-vdW": [-21.5, -18.8, -16.9], "spread": [3.3, 2.6, 2.3]}, "log10_rate_per_site_per_second": {"r²SCAN+rVV10": [-15.9, -13.4, -11.8], "rev-vdW-DF2": [-19.2, -16.1, -14.0], "optB88-vdW": [-17.3, -14.6, -12.7], "spread": [3.3, 2.7, 2.2]}}]}}, "run_times": ["annealing of the layer with the learned potential PET-MAD and D3(BJ), 2 runs (171 to 178 atoms): 677 to 1,304 s each on 16 vCPUs (AMD EPYC).", "search for the precursor's poses on the layer with the learned potential PET-MAD and D3(BJ), 2 runs (192 to 199 atoms): 875 to 1,264 s each on 16 vCPUs (AMD EPYC).", "search for the precursor's reaction in the layer with the learned potential PET-MAD and D3(BJ), 7 runs (192 to 199 atoms): 3,087 to 5,939 s each on 16 vCPUs (AMD EPYC).", "r²SCAN+rVV10 relaxation of a molecule in the DFT code, with the learned potential PET-MAD choosing the steps (21 atoms): 65 s on 16 vCPUs (AMD EPYC).", "r²SCAN+rVV10 single point of a molecule in the DFT code, with a search for lower electronic states (21 atoms): 63 s on 16 vCPUs (AMD EPYC).", "r²SCAN+rVV10 relaxation, with the learned potential PET-MAD choosing the steps, 11 runs (192 to 199 atoms): 811 to 2,875 s each on 32 vCPUs (AMD EPYC, Intel Xeon).", "anneals by molecular dynamics, and relaxations with a learned potential, and not DFT, 4 runs (192 to 199 atoms): 96 to 223 s each on one shared H100.", "r²SCAN+rVV10 single point, with a search for lower electronic states, 4 runs (192 to 199 atoms): 505 to 792 s each on 32 vCPUs (AMD EPYC, Intel Xeon).", "r²SCAN+rVV10 relaxation, with the learned potential PET-MAD choosing the steps, 3 runs (171 to 178 atoms): 133 to 203 s each on 16 vCPUs (AMD EPYC).", "r²SCAN+rVV10 single point, with a search for lower electronic states, 2 runs (171 to 178 atoms): 1,426 to 2,023 s each on 16 vCPUs (AMD EPYC, Intel Xeon).", "rev-vdW-DF2 single point, with a search for lower electronic states, 4 runs (171 to 192 atoms): 756 to 3,284 s each on 16 vCPUs (AMD EPYC, Intel Xeon).", "optB88-vdW single point, with a search for lower electronic states, 4 runs (171 to 192 atoms): 581 to 1,631 s each on 16 vCPUs (AMD EPYC, Intel Xeon).", "rev-vdW-DF2 single point of a molecule in the DFT code, with a search for lower electronic states (21 atoms): 27 s on 16 vCPUs (AMD EPYC).", "optB88-vdW single point of a molecule in the DFT code, with a search for lower electronic states (21 atoms): 67 s on 16 vCPUs (Intel Xeon).", "rev-vdW-DF2 single point, with a search for lower electronic states, 2 runs (192 to 199 atoms): 354 to 969 s each on 32 vCPUs (AMD EPYC, Intel Xeon).", "optB88-vdW single point, with a search for lower electronic states, 2 runs (192 to 199 atoms): 454 to 810 s each on 32 vCPUs (Intel Xeon).", "r²SCAN+rVV10 search for a saddle in the DFT code, with the learned potential PET-MAD choosing the steps, 2 runs (192 atoms): 652 to 703 s each on 32 vCPUs (AMD EPYC)."]}